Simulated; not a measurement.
{"formula": "YFe2O4", "space_group": "R-3m", "property": "phonon-limited electrical resistivity", "method": {"name": "An attempt at harmonic phonons and their coupling to each spin's electrons by linear response in PBEsol, without spin–orbit coupling", "program": "dft", "known_error": "It leaves out magnons and disorder of the spins, and in our tests it gave 0.24 to 0.79 times the measured resistivities of seven magnets that are ordered at 300 K, and Fe's current a polarisation of 21%, against 77% measured in a film (arXiv:2412.20531)."}, "notes": ["It's in PBEsol since we don't run r²SCAN's linear response on magnets.", "The remaining notes are on the crystal's structure and ground state.", "Without a U, r²SCAN can turn an insulating oxide or halide with moments into a metal.", "r²SCAN can give a metal moments that are too large, or that the real one lacks, and can choose the wrong order.", "r²SCAN puts the magnetic metals Cr, Fe and Co too low in energy beside many of their compounds, so this crystal's energy above the hull may be too high."], "caution": "The crystal's structure or ground state is in some doubt; see the notes after the results.", "values": {"resistivity_300K_microohm_cm": null}, "structure": {"cell": {"a": 3.483, "c": 24.701}, "sites": [["Y", "3a", 0, 0, 0], ["Fe", "6c", 0, 0, 0.2119], ["O", "6c", 0, 0, 0.1272], ["O", "6c", 0, 0, 0.2909]], "relaxed_in": "r²SCAN", "starting_structure": "a calculated one from the Materials Project"}, "ground_state": {"method": "r²SCAN", "program": "dft", "energy_above_hull_meV_per_atom": 65, "magnetic_order": "antiferromagnetic", "kind_of_order_is_decided_in_this_method": false}, "notes_on_the_results": {"notes": ["No value is given. In PBEsol it has an imaginary harmonic phonon, of 3.4i meV at Γ, as folded into the magnetic cell's zone. In this magnetic order the crystal may distort, or be held by its atoms' own motion, or the functional may be wrong. A mode this small can also come from too few k-points. In that phonon, Y has 48% of the atoms' mean square displacement and O 44%. That displacement is 74% along c and 26% in the plane of a and b. Of the mean square motion between Y and its nearest neighbours (O), 2% is along the bonds and the rest across them. The run stops at the first phonon past about 2.5i meV, so any that it hadn't reached may be more strongly imaginary. For the linear response, the crystal was first relaxed again in PBEsol, where its volume is 2.6% smaller. The moments within its atoms' spheres are 7% below the ground state's.", "The remaining notes are on the crystal's structure and ground state.", "The magnetic order is undecided, since the states that were compared may fill their orbitals differently.", "In its magnetic order, a distortion strains the crystal by up to 0.9% and shifts atoms by up to 0.07 Å, which is averaged out in the structure that is given."]}, "run_times": {"this_property": ["PBEsol single point (14 atoms, 60 k-points, spin-polarised): 6 s on 4 vCPUs (AMD EPYC).", "PBEsol single point (14 atoms, 490 k-points, spin-polarised): 16 s on 16 vCPUs (AMD EPYC).", "PBEsol relaxation (14 atoms, 216 k-points, spin-polarised, 8 steps): 22 s on 16 vCPUs (AMD EPYC).", "PBEsol DFPT electron–phonon coupling with its ground state and Boltzmann resistivity, stopped early after an imaginary phonon (14 atoms, 216 k-points, 8-point q-mesh, spin-polarised): 5.8 min on 60 vCPUs (Intel Xeon).", "Together these used 6.0 vCPU-hours."]}}